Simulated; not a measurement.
{"formula": "Ti2FeAl", "space_group": "P4/mmm", "property": "magnetocrystalline anisotropy and orbital moments", "method": {"name": "r²SCAN with spin–orbit coupling, in the projected form, by second variation, summed by tetrahedra", "program": "dft", "known_error": "On 20 ferromagnetic metals in our tests, given their measured structures and orders, it had the measured easy direction for 16 and the anisotropy constant within a factor of two for 10, but another order can reverse its sign. r²SCAN has no unique form for spins that can tilt. On 60 random magnets with small cells, in the DFT code but with smearing, older PAW data and coarser k-meshes, the spin–orbit part in its multicollinear form, which we trust less, differed from the projected form's by a median of 21%, and had the other sign for 6. In the projected form, second variation came within 10% of self-consistent runs for 56 of the 58 of those that had both."}, "notes": ["The anisotropy is for 0 K, and includes the dipolar energy. We haven't tested the orbital moments against measurements.", "The remaining notes are on the crystal's structure and ground state.", "r²SCAN puts the magnetic metals Cr, Fe and Co too low in energy beside many of their compounds, so one that has been made can seem unstable, most of all where that element is among its competing phases.", "r²SCAN can give a metal moments that are too large, or that the real one lacks, and can choose the wrong order."], "caution": "The crystal's structure or ground state is in some doubt; see the notes after the results.", "values": {"anisotropy_constant_MJ_per_m3": 0.043, "anisotropy_energy_meV_per_magnetic_atom": 0.016, "easy_axis": "c", "direction_is_clear_of_the_k_point_error": true, "spin_magnetisation_T": 0.08, "orbital_moments_μB": {"spins along c": {"Ti": -0.012, "Fe": 0.029}, "spins along a": {"Ti": -0.014, "Fe": 0.03}}}, "structure": {"cell": {"a": 3.118, "c": 6.108}, "sites": [["Ti", "2g", 0, 0, 0.2264], ["Fe", "1c", 0.5, 0.5, 0], ["Al", "1d", 0.5, 0.5, 0.5]], "relaxed_in": "r²SCAN", "starting_structure": "a calculated one from the Alexandria database"}, "ground_state": {"method": "r²SCAN", "program": "dft", "energy_above_hull_meV_per_atom": 21, "magnetic_order": "ferrimagnetic", "kind_of_order_is_decided_in_this_method": false}, "notes_on_the_results": {"notes": ["Spin–orbit coupling is added to the collinear state by second variation. In r²SCAN the spin moments within atomic spheres are Ti −0.54, Fe 1.92 μB. The magnetic atoms are taken to be those of Fe.", "The easy axis is c. Spins at right angles to it, along a, cost 0.0161 meV per magnetic atom more, so K = 0.043 MJ/m³, to within about 0.007 from the k-points and how they are summed.", "In meV per magnetic atom, the energy along a less that along c is made of +0.0211 from spin–orbit coupling in second variation with smearing, +0.0002 from removing the smearing and −0.0053 from the dipolar fields between the atoms (without a sample's shape). Half the change in each element's spin–orbit energy is Ti +0.0109, Fe +0.0110, Al −0.0010. That splits what two elements cause together equally between them, and would add up to the first part if second order were exact.", "Orbital moments are means over a site's atoms, projected on orthogonalised (Löwdin) atomic orbitals, in second variation, and positive where parallel to the atom's spin.", "The anisotropy field 2|K|/M would be 1.42 T and the hardness 3.03, but no field, magnetic hardness or energy product is given as a value where μ₀M is under 0.2 T.", "The dipolar part is summed over the spin density of the run without spin–orbit coupling. It leaves out each atom's field on itself, taking an atom to be all the points that lie nearest to it. With touching spheres as the atoms, it would be −0.0030 meV per magnetic atom, in place of −0.0053.", "In its projected form, r²SCAN sees the spin density only along the direction that is being tested, so a tilt of the spins away from that direction has no exchange field.", "The finest k-mesh has 4,608 points. The directions' energies are summed on it by tetrahedra, which have no smearing but converge more slowly with the k-mesh. The density, the spin and orbital moments and the elements' shares have a Gaussian smearing of 0.1 eV. The PAW data and the cutoff, of 561 eV, are the defaults of the DFT code.", "The remaining notes are on the crystal's structure and ground state.", "The magnetic order is undecided, since the lowest states are too close to rank with confidence."]}, "run_times": {"this_property": ["r²SCAN single point (4 atoms, 576 k-points, spin-polarised): 7 s on 4 vCPUs (Intel Xeon).", "NumPy and SciPy, dipolar sum over the spin density: 1 s on 4 vCPUs (Intel Xeon).", "r²SCAN single point with force-theorem magnetic anisotropy, continued from the converged state (4 atoms, 576 k-points, 4,608-point k-mesh for the non-self-consistent bands, spin-polarised): 44 s on 4 vCPUs (Intel Xeon).", "Together these used 3.5 vCPU-minutes."]}}